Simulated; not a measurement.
{"property": "core-level binding energies and their shifts (XPS)", "surface": "hydroxylated wurtzite ZnO(0001), with 5.6 bridging OH per nm²", "species": "What this step leaves on the surface.", "step": "First ligand exchange, on hydroxylated wurtzite ZnO(0001), with 5.6 bridging OH per nm²: ZnMe₂ binds at O–H and loses Me as CH₄", "equation": "O–H* + ZnMe₂ → O–ZnMe* + CH₄", "notation": "A star marks what is bound to the surface. Me is methyl.", "molecules": ["ZnMe₂, dimethylzinc", "CH₄, methane"], "structure_from": "r²SCAN+rVV10 in our DFT code relaxed it, after a search with a learned potential. In that functional the step's energy is -1.32 eV, where a negative one is downhill. That doesn't show that the step occurs, and the product may have lower forms.", "series": ["Core levels after a step on several surfaces: ZnMe₂ binds at X–H and loses Me as CH₄, changing the surface", "Core levels after a step on hydroxylated wurtzite ZnO(0001), with 5.6 bridging OH per nm²: ZnL₂ binds at O–H and loses L as HL, changing the ligand L", "Core levels after a step on hydroxylated wurtzite ZnO(0001), with 5.6 bridging OH per nm²: ZnMe₂ loses one Me after another, the first as it arrives from the gas, changing the number of ligands already lost"], "slab": "The slab was cut from the bulk crystal, with 4 bilayers, of which the lowest 2 are held. It has one OH for every two top Zn, at places that were sought with the learned potential PET-MAD and ranked in r²SCAN+rVV10. Its back has H on half of the O, which fills its bands. Here its cell has 54 O, 49 Zn, 14 H and C in all, on 1.08 nm², which makes 0.92 of the added species per nm². The slab is undoped, so the field of the crystal's spontaneous polarisation isn't screened by carriers.", "definition": "A binding energy is the energy that takes one electron out of that atom's core shell, with the other electrons relaxed and the nuclei held, as in the main line of an X-ray photoelectron spectrum (XPS). It counts from the clean face's vacuum level, with the substrate's own lines held where they are on the clean face, as spectra are aligned in practice. A measured spectrum counts from the sample's Fermi level, and so lies several eV lower, so it's the distances between the lines here, the substrate's included, that compare with one. A shift is this line less the other, so that a positive one is a higher binding energy. Its initial-state part is the change in the depth of the shell's Kohn–Sham level without a hole, and its final-state part is the rest, which is negative where the hole is better screened. Satellites, multiplets and vibrations are left out.", "method": "Plane-wave PAW DFT in VASP 6.6.1, in r²SCAN, HSE06 and PBEsol, all on that one structure, with a cutoff of 450 eV, real-space projectors, Gaussian smearing of 0.05 eV, the Γ point, and the Coulomb kernel cut off across the vacuum. The PAW files are O, Zn, H and C. Each energy is the difference of two self-consistent total energies, with and without the hole (ΔSCF). The hole is spherical and has no spin, and the rest of the core is frozen. The runs have no spin. The electron leaves the slab. Our own classical correction turns the thin slab, with a hole in every cell, into a thick solid with one hole. It treats the hole as a charge in a layered dielectric (after Komsa and Pasquarello, Phys. Rev. Lett. 110, 095505, 2013), whose permittivity is the slab's own answer to a field in r²SCAN. With a hole the bands' fillings are held, with few or no empty bands, so VASP's warnings of too few bands and of their order are expected. The energy is minimised until a step gains under 3 meV, or for at most 16 steps (twice, if those still gain over 30), in PBEsol from the ground state's orbitals, and then in each other functional from the last one's. That aims at the state which grows out of the ground state, though where the hole pulls an empty level down, electrons can drift into it. Charges are Bader's, from critic2, and count the hole's own. They're only a rough guide to a shift, since a hole makes its atom's basin swell, and the border between two atoms of one element moves easily. So a species' gain of Bader electrons overstates what the hole draws from the slab, most of all where its atom is bonded to the surface. A bond here is a distance within about 0.4 Å of the sum of two covalent radii.", "scale": "The calculation gives only differences, so each functional is made to match one measured line of each element, which no shift depends on: Zn 2p3/2 at 1021.8 eV from the Fermi level in zinc (as given by the X-Ray Data Booklet), with HSE06 made to match r²SCAN on ZnMe2 gas instead; C 1s at 290.84 eV in CH4 gas (as given by Wang and Chong, 2025); O 1s at 539.9 eV in H2O gas (as given by Ozaki et al., 2016). ", "known_errors": "Our lab check was on OH, water and small molecules on oxides, half of them on TiO₂. r²SCAN missed 14 measured shifts between two lines of one element in one sample by 0.30 eV on average, or 11% of their mean size (HSE06 by 0.31 eV and PBEsol by 0.29 eV), and by 1.1 at most, and had the right sign in 14 of the 14 of 0.2 eV or more. It missed 4 distances between lines of unlike elements by 0.34 eV on average, or 0.16% (HSE06 by 0.26 eV and PBEsol by 0.53 eV), and by 0.5 at most. That met our own marks. It had no case like this one, with such a species on this sort of substrate, so these values' errors may be larger. The scale of Zn is set in a metallic crystal, and carries over to other materials less well. On such scales r²SCAN's binding energies of gases were off from measurements by -0.1 to +0.1 eV for Sn, -1.2 to -0.3 eV for Ti, -1.1 to -0.3 eV for Cr, +0.3 to +0.4 eV for Fe and +0.2 to +0.9 eV for Co (at most 0.3%), and no other element was tested. A distance between such a line and another element's has that error too, and shifts between like compounds should be surer. On the molecules by which we chose the PAW files, r²SCAN's shifts differed on average from those of all-electron PySCF, whose whole core relaxes, by 0.14 eV for Zn (6%; 3 molecules; 0.29 eV in the final-state part alone), 0.05 eV for C (1%; 10 molecules; 0.03 eV in the final-state part alone) and 0.03 eV for O (2%; 8 molecules; 0.05 eV in the final-state part alone). In tests on a few insulators and semiconductors, a line moved by 0.03 eV on average and 0.16 at most with the holes twice as far apart, at the same coverage (21 holes, in PBEsol); by 0.03 eV on average and 0.10 at most with a thicker slab (9 holes, in PBEsol); by 0.01 eV on average and 0.08 at most with a finer k-mesh (15 holes, in PBEsol); by 0.03 eV on average and 0.13 at most with a cutoff of 600 eV and exact projectors (9 holes, in r²SCAN). Between our thin slabs of one compound, the distance of the substrate's own lines from each other varies by up to about 0.4 eV (0.7 in SrTiO₃). No shift of a surface species from a free molecule was checked against measurements, and such a one also has the error of the face's vacuum level. The lines are for this coverage, and include the field of the species in the other cells. In three PBEsol tests outside metals, a quarter of the coverage moved a line by 0.14 to 0.37 eV, or 14 to 27% of the species' change to the vacuum level. A line also depends on its structure: bonds 0.02 Å shorter moved one molecule's Hf 4f by 0.22 eV.", "substrate": {"about": "Its own lines are of a hole on one atom near the clean slab's middle, which is only 5 Å under its outermost atoms, moved by their initial-state shifts to the mean of that element's atoms there.", "doubt": "This polar slab has a field of its own, which tilted the inner levels by about 0.14 eV a bilayer in a PBEsol test of one ending. That lowers the top's lines against the substrate's own by roughly 0.2 eV, which isn't taken out, and can be most of a shift.", "binding_energy_eV": {"Zn 2p3/2": {"r²SCAN": 1024.07, "HSE06": 1024.06, "PBEsol": 1024.09}, "O 1s": {"r²SCAN": 533.28, "HSE06": 533.11, "PBEsol": 533.52}}, "standard_deviation_of_those_atoms'_levels_in_r²SCAN_eV": {"Zn": 0.13, "O": 0.07}, "electronic_permittivity_in_the_slab's_middle_in_r²SCAN": 4.7, "change_of_the_vacuum_level_from_the_clean_face's_in_r²SCAN_eV": 0.97}, "lines": [{"line": "Zn 2p3/2", "atom": "Zn1", "which_is": "Zn in CH3Zn, bonded to C, and to 2 O of the surface", "atoms_like_it_with_itself": 1, "bond_lengths_ang": {"C": [1.94], "surface O": [1.85, 2.04]}, "height_over_the_clean_face's_outermost_heavy_atom_ang": 1.5, "binding_energy_eV": {"r²SCAN": 1024.85, "HSE06": 1024.92, "PBEsol": 1024.84}, "shifts": [{"from": "the substrate's own line", "eV": {"r²SCAN": 0.78, "HSE06": 0.86, "PBEsol": 0.75}, "initial-state_part_in_r²SCAN_eV": 0.84, "final-state_part_in_r²SCAN_eV": -0.06}, {"from": "free ZnMe2's Zn bonded to 2 C", "eV": {"r²SCAN": -3.83, "HSE06": -3.77, "PBEsol": -3.82}, "initial-state_part_in_r²SCAN_eV": -2.52, "final-state_part_in_r²SCAN_eV": -1.31}], "in_r²SCAN": {"bader_charge_without_and_with_the_hole_e": [1.0, 1.56], "species'_gain_of_bader_electrons_with_the_hole": 0.26, "correction_for_the_hole's_images_already_included_eV": 3.31}}, {"line": "C 1s", "atom": "C2", "which_is": "C in CH3Zn, bonded to 3 H and Zn", "atoms_like_it_with_itself": 1, "bond_lengths_ang": {"H": [1.09, 1.09, 1.09], "Zn": [1.94]}, "height_over_the_clean_face's_outermost_heavy_atom_ang": 3.4, "binding_energy_eV": {"r²SCAN": 287.11, "HSE06": 287.14, "PBEsol": 287.22}, "shifts": [{"from": "free ZnMe2's C bonded to 3 H and Zn", "eV": {"r²SCAN": -2.45, "HSE06": -2.41, "PBEsol": -2.47}, "initial-state_part_in_r²SCAN_eV": -1.32, "final-state_part_in_r²SCAN_eV": -1.13}], "in_r²SCAN": {"bader_charge_without_and_with_the_hole_e": [-0.33, -1.18], "species'_gain_of_bader_electrons_with_the_hole": 0.21, "correction_for_the_hole's_images_already_included_eV": 3.63}}, {"line": "O 1s", "atom": "O3", "which_is": "surface O bonded to H and Zn, and to Zn of the species", "atoms_like_it_with_itself": 1, "bond_lengths_ang": {"H": [0.96], "Zn": [1.97], "species Zn": [2.04]}, "height_over_the_clean_face's_outermost_heavy_atom_ang": 0.6, "binding_energy_eV": {"r²SCAN": 534.58, "HSE06": 534.53, "PBEsol": 534.6}, "shifts": [{"from": "the substrate's own line", "eV": {"r²SCAN": 1.3, "HSE06": 1.42, "PBEsol": 1.08}, "initial-state_part_in_r²SCAN_eV": 0.15, "final-state_part_in_r²SCAN_eV": 1.15}], "in_r²SCAN": {"bader_charge_without_and_with_the_hole_e": [-1.29, -0.8], "correction_for_the_hole's_images_already_included_eV": 3.15}}, {"line": "Zn 2p3/2", "atom": "Zn4", "which_is": "surface Zn bonded to 4 O", "atoms_like_it_with_itself": 2, "bond_lengths_ang": {"O": [1.96, 2.0, 2.04, 2.04]}, "height_over_the_clean_face's_outermost_heavy_atom_ang": -1.3, "binding_energy_eV": {"r²SCAN": 1024.43, "HSE06": 1024.51, "PBEsol": 1024.38}, "shifts": [{"from": "the substrate's own line", "eV": {"r²SCAN": 0.36, "HSE06": 0.45, "PBEsol": 0.29}, "initial-state_part_in_r²SCAN_eV": 0.26, "final-state_part_in_r²SCAN_eV": 0.1}], "in_r²SCAN": {"bader_charge_without_and_with_the_hole_e": [1.27, 1.82], "range_of_the_like_atoms'_initial-state_shifts_from_this_one_eV": [0.0, 0.25], "correction_for_the_hole's_images_already_included_eV": 2.88}}, {"line": "O 1s", "atom": "O5", "which_is": "surface O bonded to 3 Zn, and to Zn of the species", "atoms_like_it_with_itself": 1, "bond_lengths_ang": {"Zn": [2.04, 2.06, 2.19], "species Zn": [1.85]}, "height_over_the_clean_face's_outermost_heavy_atom_ang": 0.0, "binding_energy_eV": {"r²SCAN": 532.71, "HSE06": 532.59, "PBEsol": 532.99}, "shifts": [{"from": "the substrate's own line", "eV": {"r²SCAN": -0.56, "HSE06": -0.52, "PBEsol": -0.54}, "initial-state_part_in_r²SCAN_eV": -0.51, "final-state_part_in_r²SCAN_eV": -0.05}], "in_r²SCAN": {"bader_charge_without_and_with_the_hole_e": [-1.25, -0.8], "correction_for_the_hole's_images_already_included_eV": 3.04}}], "agreement_of_the_functionals": {"shifts_whose_sign_they_agree_on": 6, "shifts_whose_sign_they_disagree_on": 0, "their_mean_span": "0.13 eV, or 8% of the shifts' mean size"}, "clean_face's_top_atoms'_binding_energies_in_r²SCAN_eV": ["O bonded to H and 3 Zn, 0.0 Å deep: 534.63", "Zn bonded to 5 O, 1.1 Å deep: 1024.53", "Zn bonded to 4 O, 1.4 Å deep: 1024.38", "O bonded to 4 Zn, 1.7 Å deep: 533.29", "O bonded to 4 Zn, 2.1 Å deep: 533.06"], "structure": {"about": "In Å, with z along the outward normal. The atoms with lines are numbered, and the rest of the species and the slab's nearest atoms follow.", "cell_ang": [[11.174, 0.0, 0.0], [-5.587, 9.677, 0.0], [0.0, 0.0, 25.0]], "atoms": ["Zn1 0.00 0.00 0.00", "C2 -0.37 -0.06 1.90", "O3 -0.68 1.71 -0.89", "Zn4 1.66 0.47 -2.72", "O5 0.69 -0.85 -1.49", "H -0.78 0.89 2.26", "H 0.52 -0.28 2.48", "H -1.11 -0.84 2.13", "H -1.11 2.26 -0.23", "O -0.10 0.71 -3.57", "Zn -1.07 2.18 -2.76", "O 2.80 -1.08 -3.25", "O 2.64 2.22 -3.07", "Zn -0.89 -0.93 -2.82", "Zn 1.59 -2.57 -2.52", "O -0.11 -2.57 -3.55", "Zn 2.73 -1.03 -5.24", "Zn 2.69 2.22 -5.17", "O 1.83 0.61 -5.91", "Zn -0.11 0.64 -5.48", "O 0.62 -4.17 -1.46", "O -2.96 2.25 -3.25", "O -0.13 3.75 -3.47", "Zn 4.69 -1.05 -2.85", "H 0.48 -4.12 -0.51", "Zn 4.61 2.22 -2.79", "Zn 1.66 3.95 -2.74"]}, "run_times": ["the ground state of a slab in VASP, in PBEsol and then r²SCAN and then HSE06, with its answer to a field (118 atoms): 1,883 s on 16 vCPUs (AMD EPYC).", "a core hole of a slab in VASP, in PBEsol and then r²SCAN and then HSE06, 5 runs (118 atoms): 1,278 to 1,961 s each on 16 vCPUs (AMD EPYC, Intel Xeon)."]}